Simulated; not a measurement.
{"formula": "SrAg3Bi2", "space_group": "C2/m", "property": "relaxed structure and formation energy", "method": {"name": "r²SCAN+rVV10", "program": "our DFT code"}, "notes": ["The values with spin–orbit coupling rest on a further run, with no atom moved. All the others leave it out. In our tests on six compounds, our DFT code and VASP differed by 0.01 eV per atom on average in the coupling's effect on the formation energy.", "The hull is built from a list of measured and predicted phases of these elements, in the same method. Most of those were relaxed by a learned potential and then loosely by DFT, which in a few left the potential's cell as it was.", "In our tests the cohesive energies of 22 transition metals missed by 0.4 eV per atom on average, and a compound carries its elements' errors in proportion.", "Without spin–orbit coupling, which lowers free atoms of Tl, Pb, Bi and Po, the cohesive energy is too high.", "The states at the Fermi level are averaged over about 0.1 eV.", "A label such as Ag1 counts that element's sites, in the structure's order.", "The formation energy is relative to fcc Sr (ferromagnetic in r²SCAN+rVV10, unlike the real metal; the moments lower that metal by about 8 meV per Sr atom), fcc Ag and rhombohedral Bi.", "Our list of phases has no other structure of this formula, so none was compared."], "structure": {"cell": {"a": 18.18, "b": 4.748, "c": 7.486, "beta": 111.1}, "sites": [["Sr", "4i", 0.1214, 0, 0.1632], ["Ag", "4i", 0.0731, 0, 0.6616], ["Ag", "4i", 0.2971, 0, 0.0898], ["Ag", "4i", 0.3698, 0, 0.4864], ["Bi", "4i", 0.234, 0, 0.6778], ["Bi", "4i", 0.4836, 0, 0.202]], "relaxed_in": "r²SCAN+rVV10", "before_relaxation": {"source": "a calculated one from the Alexandria database", "space_group": "C2/m", "cell": {"a": 18.46, "b": 4.852, "c": 7.483, "beta": 109.81}, "sites": [["Sr", "4i", 0.1212, 0, 0.1563], ["Ag", "4i", 0.0734, 0, 0.6569], ["Ag", "4i", 0.2971, 0, 0.0892], ["Ag", "4i", 0.3681, 0, 0.4913], ["Bi", "4i", 0.2346, 0, 0.6732], ["Bi", "4i", 0.4839, 0, 0.2057]]}}, "values": {"formation_energy_eV_per_atom": -0.289, "energy_above_hull_meV_per_atom": 74, "cohesive_energy_eV_per_atom": 3.05, "band_gap_eV": 0.0, "states_at_fermi_level_per_eV_per_atom": 0.26, "unenhanced_sommerfeld_coefficient_mJ_per_K2_per_mol_of_atoms": 0.62, "density_g_per_cm3": 9.14, "volume_Å3_per_atom": 25.12, "magnetic_order": "none", "formation_energy_with_spin_orbit_eV_per_atom": -0.272, "band_gap_with_spin_orbit_eV": 0.0, "states_at_fermi_level_with_spin_orbit_per_eV_per_atom": 0.23, "dimensions_of_bonding": 3, "is_polar": false, "nearest_neighbours_Å": {"Ag–Ag": 2.78, "Ag–Bi": 2.84, "Sr–Bi": 3.42}, "neighbours": {"Sr": "7 Bi at 3.42 to 3.65 Å, 6 Ag at 3.43 to 3.67 Å and 1 Sr at 4.21 Å [2 more Ag at 4.13 to 4.19 Å]", "Ag1": "5 Ag (1 at 2.88, 2 at 2.96 and 2 at 3.39 Å), 3 Bi (1 at 2.88 and 2 at 2.92 Å) and 1 Sr at 3.54 Å", "Ag2": "5 Ag (1 at 2.78, 2 at 2.95 and 2 at 3.39 Å), 4 Bi (1 at 2.88, 2 at 3.11 and 1 at 3.19 Å) and 3 Sr (1 at 3.43 and 2 at 3.67 Å)", "Ag3": "3 Ag (1 at 2.78 and 2 at 2.96 Å), 5 Bi at 2.84 to 3.46 Å and 2 Sr at 3.50 Å", "Bi1": "7 Ag at 2.88 to 3.27 Å and 3 Sr (2 at 3.42 and 1 at 3.65 Å)", "Bi2": "5 Ag at 2.84 to 3.46 Å, 1 Bi at 3.29 Å and 4 Sr (2 at 3.54 and 2 at 3.60 Å)"}, "lowest_mixture_of_other_formulas": [{"formula": "SrBi2", "space_group": "P2_1/m", "share_of_atoms": 0.5, "formation_energy_eV_per_atom": -0.726, "structure_is_by_analogy": true}, {"formula": "Ag", "share_of_atoms": 0.5}], "energy_above_that_mixture_meV_per_atom": 74}, "notes_on_the_results": {"notes": ["DFT reaches this structure both by itself and after a learned potential has taken the relaxation's first steps. No distortion of lower symmetry was looked for, except any that an order of spins or orbitals brings, so the crystal may be unstable against one.", "The relaxed crystal is itself among the listed phases, one from Alexandria.", "No lower state came from starting with parallel spins.", "Its electrons could fill whole bands, but these overlap the next by at least 1.02 eV."], "on_the_method": {"known_error": "On compounds with a large volume per atom in our tests, it missed measured formation enthalpies by 0.06 eV per atom and volumes by 1.7% on average. Its competing phases and elements may have used any of our builds. Put on one zero, their energies agreed within 0.13 meV per atom in nine of ten, but about one magnetic run in fifty ended in another state."}}, "run_times": {"relaxation_and_ground_state": ["The learned potential PET-MAD, first guess at the structure, which DFT may not use (12 atoms): 13 s on 4 vCPUs (AMD EPYC).", "Our DFT code, r²SCAN+rVV10 single point, 2 runs (12 atoms, 36 k-points, spin-polarised): 16 to 31 s each on 4 vCPUs.", "Our DFT code, r²SCAN+rVV10 single point, 4 runs (12 atoms): from 8 s (135 k-points, spin-polarised, light settings) to 20 s (360 k-points) on 16 vCPUs, summing to 57 s.", "Our DFT code, r²SCAN+rVV10 relaxation, 2 runs (12 atoms): 14 s (48 k-points, 6 steps) and 31 s (135 k-points, 7 steps) on 16 vCPUs (Intel Xeon).", "Our DFT code, r²SCAN+rVV10 single point with band energies (12 atoms, 160 k-points, bands at 214 k-points): 40 s on 16 vCPUs (Intel Xeon).", "Our DFT code, r²SCAN+rVV10 single point with density of states (12 atoms, 72 k-points, 576-point k-mesh for the density of states): 10 s on 16 vCPUs (AMD EPYC).", "Our DFT code, r²SCAN+rVV10+SOC single point with density of states (12 atoms, 72 k-points, 576-point k-mesh for the density of states): 2.2 min on 16 vCPUs (Intel Xeon).", "Together these used 79 vCPU-minutes."]}}